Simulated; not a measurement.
{"formula": "CsTl3Cl6", "space_group": "P2_1/c", "property": "relaxed structure and formation energy", "method": {"name": "r²SCAN+rVV10", "program": "our DFT code"}, "notes": ["DFT took every step of the relaxation. No distortion of lower symmetry was looked for, except any that an order of spins or orbitals brings, so the crystal may be unstable against one.", "The values with spin–orbit coupling rest on a further run, with no atom moved. All the others leave it out. In our tests on six compounds, our DFT code and VASP differed by 0.01 eV per atom on average in the coupling's effect on the formation energy.", "The hull is built from a list of measured and predicted phases of these elements, in the same method. Most of those were relaxed by a learned potential and then loosely by DFT, which in a few left the potential's cell as it was.", "Without spin–orbit coupling, which lowers free atoms of Tl, Pb, Bi and Po, the cohesive energy is too high.", "A label such as Tl1 counts that element's sites, in the structure's order.", "The formation energy is relative to bcc Cs, hcp Tl and Cl₂ molecules.", "The gap of a halide in r²SCAN+rVV10 is typically 25 to 35% too narrow, by our tests."], "caution": "Some of these results are doubtful; see the notes after them.", "values": {"formation_energy_eV_per_atom": -1.35, "energy_above_hull_meV_per_atom": 44, "cohesive_energy_eV_per_atom": 2.92, "band_gap_eV": 2.29, "gap_is_direct": false, "least_direct_gap_eV": 2.44, "density_g_per_cm3": 4.98, "volume_Å3_per_atom": 31.96, "magnetic_order": "none", "formation_energy_with_spin_orbit_eV_per_atom": -1.305, "band_gap_with_spin_orbit_eV": 2.29, "least_direct_gap_with_spin_orbit_eV": 2.44, "dimensions_of_bonding": 3, "is_polar": false, "nearest_neighbours_Å": {"Tl–Cl": 2.6, "Cs–Cl": 3.33}, "neighbours": {"Cs": "6 Cl (2 at 3.33, 2 at 3.40 and 2 at 3.59 Å)", "Tl1": "6 Cl (2 at 2.60, 2 at 2.61 and 2 at 2.62 Å) [TlCl₆ octahedron]", "Tl2": "6 Cl at 3.09 to 3.25 Å [1 more Cl at 3.80 Å]", "Cl1": "3 Tl (1 at 2.60, 1 at 3.09 and 1 at 3.18 Å) and 1 Cs at 3.40 Å", "Cl2": "3 Tl (1 at 2.62, 1 at 3.14 and 1 at 3.15 Å) and 1 Cs at 3.33 Å", "Cl3": "3 Tl (1 at 2.61, 1 at 3.22 and 1 at 3.25 Å) and 1 Cs at 3.59 Å"}, "lowest_mixture_of_other_formulas": [{"formula": "Cs3Tl2Cl9", "space_group": "R-3c", "share_of_atoms": 0.467, "formation_energy_eV_per_atom": -1.647, "structure_is_from": "the Materials Project"}, {"formula": "Tl2Cl3", "space_group": "Pnma", "share_of_atoms": 0.333, "formation_energy_eV_per_atom": -1.147, "structure_is_from": "the Materials Project"}, {"formula": "TlCl", "space_group": "Pm-3m", "share_of_atoms": 0.2, "formation_energy_eV_per_atom": -1.214, "structure_is_from": "the Materials Project"}], "energy_above_that_mixture_meV_per_atom": 44}, "structure": {"cell": {"a": 7.197, "b": 8.63, "c": 13.268, "beta": 129.12}, "sites": [["Cs", "2a", 0, 0, 0], ["Tl", "2d", 0.5, 0, 0.5], ["Tl", "4e", 0.274, 0.0686, 0.7379], ["Cl", "4e", 0.1205, 0.1088, 0.2821], ["Cl", "4e", 0.2228, 0.6484, 0.0317], ["Cl", "4e", 0.4862, 0.26, 0.1145]], "relaxed_in": "r²SCAN+rVV10", "before_relaxation": {"source": "a calculated one from the Alexandria database", "space_group": "P2_1/c", "cell": {"a": 7.947, "b": 8.025, "c": 13.651, "beta": 124.52}, "sites": [["Cs", "2a", 0, 0, 0], ["Tl", "2d", 0.5, 0, 0.5], ["Tl", "4e", 0.2887, 0.0856, 0.7743], ["Cl", "4e", 0.145, 0.0349, 0.2902], ["Cl", "4e", 0.3189, 0.6493, 0.0878], ["Cl", "4e", 0.4304, 0.2035, 0.0555]]}}, "notes_on_the_results": {"notes": ["The crystal's relaxation moved far from the starting structure.", "Through its 6 Cl, Tl1 shares edges with 4 Tl, and corners with 4 Tl (Tl–Cl–Tl 106 to 147°). Through its 6 Cl, Tl2 shares edges with 3 Tl, and corners with 6 Tl (Tl–Cl–Tl 106 to 147°). That count leaves out Cs.", "Started from a learned potential's guess instead, DFT relaxes the crystal into another form, which isn't clearly lower.", "No moments survive from a start with parallel spins.", "The band gap is indirect, from a point near k = (0.07, 0, 0.33) to the zone-boundary point k = (0.5, 0.5, −0.5). The least direct gap lies at Γ. Here k is in the reciprocal axes of the conventional cell."], "on_the_method": {"known_error": "On compounds with a large volume per atom in our tests, it missed measured formation enthalpies by 0.06 eV per atom and volumes by 1.7% on average. Its competing phases and elements may have used any of our builds. Put on one zero, their energies agreed within 0.13 meV per atom in nine of ten, but about one magnetic run in fifty ended in another state."}}, "run_times": {"relaxation_and_ground_state": ["The learned potential PET-MAD, first guess at the structure, which DFT may not use (20 atoms): 16 s on 4 vCPUs (AMD EPYC).", "Our DFT code, r²SCAN+rVV10 single point, 3 runs (20 atoms): from 13 s to 14 s (both of those: 18 k-points, spin-polarised) on 16 vCPUs (Intel Xeon), summing to 40 s.", "Our DFT code, r²SCAN+rVV10 single point (20 atoms, 12 k-points): 18 s on 4 vCPUs (Intel Xeon).", "Our DFT code, r²SCAN+rVV10 relaxation, 6 runs (20 atoms): from 11 s (18 k-points, 2 steps) to 26 s (8 k-points, 11 steps) on 16 vCPUs, summing to 1.8 min.", "Our DFT code, r²SCAN+rVV10 single point with band energies, 3 runs (20 atoms, 16 k-points): from 6 s (bands at 30 k-points) to 32 s (bands at 70 k-points) on 16 vCPUs, summing to 54 s.", "Our DFT code, r²SCAN+rVV10+SOC single point with band energies (20 atoms, 12 k-points, bands at 14 k-points): 42 s on 16 vCPUs (Intel Xeon).", "Together these used 67 vCPU-minutes."]}}